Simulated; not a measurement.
{"formula": "W4MoCr5", "space_group": "P4/mmm", "property": "optical response and colour of a metal", "method": {"name": "r²SCAN", "program": "dft", "known_error": "In our tests on 21 metals, its reflectance near 633 nm missed the measured one by 4 percentage points in the median, but by 19 to 28 in copper, TiN and AuAl₂, and in an earlier test by 38 in VN."}, "notes": ["The spectrum is that of independent particles, without local fields or spin–orbit coupling. The free electrons' damping isn't calculated, but taken as 0.1 eV. The transitions between bands are smeared by 0.1 eV, and their lifetimes, which would smooth peaks and dips, are left out.", "A reflectance is a flat surface's at normal incidence, and the colour is that of its mirror reflection in daylight. They and ε are means over polarisations. The film is free-standing and has that mean ε, and the sunlight is AM1.5G. The sphere is far smaller than the wavelength, and a value for a range is a mean over photon energy.", "These are the figures of the magnetic order that is given, and can change much with that order. The plasma energy and colour can be far off if the moments are false.", "The lowest plasmon is taken as the first energy at which ε₁ rises through zero with an ε₂ under 2, or under 5 if that zero is sharp. The strongest peak of energy loss can lie far higher. Over 8 eV ε₁ often grazes zero, so the plasmon can be many eV wide, and another zero could have counted. Its energy hasn't been tested against measurement.", "The remaining notes are on the crystal's structure and ground state.", "r²SCAN puts the magnetic metals Cr, Fe and Co too low in energy beside many of their compounds, so one that has been made can seem unstable, most of all where that element is among its competing phases."], "caution": "The crystal's structure or ground state is in some doubt; see the notes after the results.", "values": {"unscreened_plasma_energy_of_free_electrons_eV": 5.14, "least_unscreened_plasma_energy_over_polarisations_eV": 4.76, "polarisation_of_plasmon_and_onset": "across c", "lowest_plasmon_eV": 12.13, "interband_onset_eV": null, "reflectance_percent": {"450 nm": 60, "550 nm": 58, "633 nm": 57, "650 nm": 57}, "permittivity_at_633_nm": {"ε1": 7.5, "ε2": 30}, "interband_ε2": {"0.5 eV": 30, "0.75 eV": 50, "1 eV": 56, "1.25 eV": 55, "1.5 eV": 36, "2 eV": 31, "3 eV": 26, "5 eV": 23}, "colour_CIELAB": {"L*": 81, "a*": -1, "b*": -1, "C*": 1}, "sunlight_absorbed_by_an_opaque_piece_percent": 37, "daylight_through_a_10_nm_film_percent": 13, "width_of_hyperbolic_range_eV": 0.0, "absorption_of_a_small_sphere_in_water_um2_per_um3": {"400 to 700 nm": 8.3, "700 to 1350 nm": 3.4}, "mean_interband_ε2_from_800_to_2500_nm": 49}, "structure": {"cell": {"a": 3.008, "c": 15.052}, "sites": [["W", "2g", 0, 0, 0.1998], ["W", "2g", 0, 0, 0.4], ["Mo", "1a", 0, 0, 0], ["Cr", "1d", 0.5, 0.5, 0.5], ["Cr", "2h", 0.5, 0.5, 0.0996], ["Cr", "2h", 0.5, 0.5, 0.2999]], "relaxed_in": "r²SCAN", "starting_structure": "a calculated one from the Alexandria database"}, "ground_state": {"method": "r²SCAN", "program": "dft", "energy_above_hull_meV_per_atom": 154, "magnetic_order": "ferrimagnetic", "kind_of_order_is_decided_in_this_method": false}, "notes_on_the_results": {"notes": ["The free electrons' plasma energy is 5.14 eV (5.3 across c and 4.8 along c). The plasmon is given for light polarised across c, where the crystal conducts best. That polarisation's ε₁ first rises through zero at 0.74 eV, but with an ε₂ of 57 that is too damped to count as a plasmon. The lowest zero that is sharp, or has little loss, is the plasmon at 12.13 eV.", "Up to 8 eV, the mean ε₂ of the transitions between bands has local peaks of 67 at 1.1 eV and 24 at 4.8 eV. For light polarised across c, the ε₂ of the transitions between bands is already over 1 at 0.3 eV, the lowest energy that is looked at, so no onset is given. A clear window, in which it stays under 1 just above the plasmon, is looked for only where the plasmon lies under 5 eV.", "The absorption of a small sphere of it in water has no strong, clear peak between 0.5 and 5 eV, but rises to 22 μm² per μm³ by 5 eV. The sphere's plasmon needs ε₁ near −3.5 and a small ε₂.", "From 3.14 eV to 3.20 eV, ε₁ is negative for one polarisation and positive for another. But to count as hyperbolic it has to be larger in size than ε₂ in both, and no such range is 0.05 eV wide. Within that stretch it comes nearest at 3.18 eV, where ε is 0.28 + 27i across c and −0.29 + 26i along c.", "The remaining notes are on the crystal's structure and ground state.", "The magnetic order is undecided, since the lowest states are too close to rank with confidence. DFT often gives a metal weak moments that the real one lacks, so this one's may not be real.", "Spin–orbit coupling takes the ground state's largest spin moment from 0.41 to 0.23 μB."]}, "run_times": {"this_property": ["r²SCAN single point with independent-particle optics (10 atoms, 676 k-points, 338-point k-mesh for the optics, 166 bands, k·p interpolation between the k-points, spin-polarised): 1.8 min on 16 vCPUs (AMD EPYC)."]}}